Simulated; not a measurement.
{"property": "core-level binding energies and their shifts (XPS)", "surface": "α-cristobalite SiO₂(101) with 4.9 single silanols per nm²", "species": "What this step leaves on the surface.", "step": "Neutral ligand's displacement, on α-cristobalite SiO₂(101) with 4.9 single silanols per nm²: a surface O displaces CO from Ni(CO)₄", "equation": "Ni(CO)₄ → Ni(CO)₃* + CO", "notation": "A star marks what is bound to the surface. CO is carbonyl.", "molecules": ["Ni(CO)₄, tetracarbonylnickel", "CO, carbon monoxide"], "structure_from": "r²SCAN+rVV10 in our DFT code relaxed it, after a search with a learned potential. In that functional the step's energy is +0.69 eV, where a negative one is downhill. That doesn't show that the step occurs, and the product may have lower forms.", "series": ["Core levels after a step on several surfaces: a surface X displaces CO from Ni(CO)₄, changing the surface"], "slab": "The slab was cut from the bulk crystal, with two sheets of tetrahedra. Its lowest layers are held at the bulk's places, and their cut bonds are capped with H. Its top was annealed with the learned potential PET-MAD-S 1.6, and r²SCAN+rVV10 then chose among several forms. Here its cell has 67 O, 32 Si, 16 H, Ni and 3 C in all, on 1.63 nm², which makes 0.61 of the added species per nm².", "definition": "A binding energy is the energy that takes one electron out of that atom's core shell, with the other electrons relaxed and the nuclei held, as in the main line of an X-ray photoelectron spectrum (XPS). It counts from the clean face's vacuum level, with the substrate's own lines held where they are on the clean face, as spectra are aligned in practice. A measured spectrum counts from the sample's Fermi level, and so lies several eV lower, so it's the distances between the lines here, the substrate's included, that compare with one. A shift is this line less the other, so that a positive one is a higher binding energy. Its initial-state part is the change in the depth of the shell's Kohn–Sham level without a hole, and its final-state part is the rest, which is negative where the hole is better screened. Satellites, multiplets and vibrations are left out.", "method": "Plane-wave PAW DFT in VASP 6.6.1, in r²SCAN, HSE06 and PBEsol, all on that one structure, with a cutoff of 450 eV, real-space projectors, Gaussian smearing of 0.05 eV, the Γ point, and the Coulomb kernel cut off across the vacuum. The PAW files are O, Si_GW, H, Ni and C. Each energy is the difference of two self-consistent total energies, with and without the hole (ΔSCF). The hole is spherical and has no spin, and the rest of the core is frozen. The runs have no spin. The electron leaves the slab. Our own classical correction turns the thin slab, with a hole in every cell, into a thick solid with one hole. It treats the hole as a charge in a layered dielectric (after Komsa and Pasquarello, Phys. Rev. Lett. 110, 095505, 2013), whose permittivity is the slab's own answer to a field in r²SCAN. With a hole the bands' fillings are held, with few or no empty bands, so VASP's warnings of too few bands and of their order are expected. The energy is minimised until a step gains under 3 meV, or for at most 16 steps (twice, if those still gain over 30), in PBEsol from the ground state's orbitals, and then in each other functional from the last one's. That aims at the state which grows out of the ground state, though where the hole pulls an empty level down, electrons can drift into it. Charges are Bader's, from critic2, and count the hole's own. They're only a rough guide to a shift, since a hole makes its atom's basin swell, and the border between two atoms of one element moves easily. So a species' gain of Bader electrons overstates what the hole draws from the slab, most of all where its atom is bonded to the surface. A bond here is a distance within about 0.4 Å of the sum of two covalent radii.", "scale": "The calculation gives only differences, so each functional is made to match one measured line of each element, which no shift depends on: Ni 2p3/2 at 852.8 eV from the Fermi level in NiAl (as given by Hsu et al., 1988), with HSE06 made to match r²SCAN on Ni(CO)4 gas instead; O 1s at 539.9 eV in H2O gas (as given by Ozaki et al., 2016); C 1s at 290.84 eV in CH4 gas (as given by Wang and Chong, 2025); Si 2p3/2 at 107.1 eV in SiH4 gas (our estimate from the 107.3 eV that Ozaki et al., 2016 give for Si 2p, which we take for the doublet's centre). ", "known_errors": "Our lab check was on OH, water and small molecules on oxides, half of them on TiO₂. r²SCAN missed 14 measured shifts between two lines of one element in one sample by 0.30 eV on average, or 11% of their mean size (HSE06 by 0.31 eV and PBEsol by 0.29 eV), and by 1.1 at most, and had the right sign in 14 of the 14 of 0.2 eV or more. It missed 4 distances between lines of unlike elements by 0.34 eV on average, or 0.16% (HSE06 by 0.26 eV and PBEsol by 0.53 eV), and by 0.5 at most. That met our own marks. It had no case like this one, with such a species on this sort of substrate, so these values' errors may be larger. A transition metal's own line in a compound is less sure: r²SCAN missed 6 measured shifts of Ti, Cr, Fe and Co between gases by 0.45 eV on average, or 18% (HSE06 by 0.30 eV). The scale of Ni is set in a metallic crystal, and carries over to other materials less well. On such scales r²SCAN's binding energies of gases were off from measurements by -0.1 to +0.1 eV for Sn, -1.2 to -0.3 eV for Ti, -1.1 to -0.3 eV for Cr, +0.3 to +0.4 eV for Fe and +0.2 to +0.9 eV for Co (at most 0.3%), and no other element was tested. A distance between such a line and another element's has that error too, and shifts between like compounds should be surer. On the molecules by which we chose the PAW files, r²SCAN's shifts differed on average from those of all-electron PySCF, whose whole core relaxes, by 0.08 eV for Ni (8%; 3 molecules; 0.23 eV in the final-state part alone), 0.03 eV for O (2%; 8 molecules; 0.05 eV in the final-state part alone), 0.05 eV for C (1%; 10 molecules; 0.03 eV in the final-state part alone) and 0.18 eV for Si (7%; 6 molecules; 0.11 eV in the final-state part alone). In tests on a few insulators and semiconductors, a line moved by 0.03 eV on average and 0.16 at most with the holes twice as far apart, at the same coverage (21 holes, in PBEsol); by 0.03 eV on average and 0.10 at most with a thicker slab (9 holes, in PBEsol); by 0.01 eV on average and 0.08 at most with a finer k-mesh (15 holes, in PBEsol); by 0.03 eV on average and 0.13 at most with a cutoff of 600 eV and exact projectors (9 holes, in r²SCAN). Between our thin slabs of one compound, the distance of the substrate's own lines from each other varies by up to about 0.4 eV (0.7 in SrTiO₃). No shift of a surface species from a free molecule was checked against measurements, and such a one also has the error of the face's vacuum level. The lines are for this coverage, and include the field of the species in the other cells. In three PBEsol tests outside metals, a quarter of the coverage moved a line by 0.14 to 0.37 eV, or 14 to 27% of the species' change to the vacuum level. A line also depends on its structure: bonds 0.02 Å shorter moved one molecule's Hf 4f by 0.22 eV.", "substrate": {"about": "Its own lines are of a hole on one atom near the clean slab's middle, which is only 4 Å under its outermost atoms, moved by their initial-state shifts to the mean of that element's atoms there.", "binding_energy_eV": {"Si 2p3/2": {"r²SCAN": 108.64, "HSE06": 108.69, "PBEsol": 108.4}, "O 1s": {"r²SCAN": 537.97, "HSE06": 537.95, "PBEsol": 537.94}}, "electronic_permittivity_in_the_slab's_middle_in_r²SCAN": 2.2, "change_of_the_vacuum_level_from_the_clean_face's_in_r²SCAN_eV": 0.06}, "lines": [{"line": "Ni 2p3/2", "atom": "Ni1", "which_is": "Ni in C3NiO3, bonded to 3 C, and to O of the surface", "atoms_like_it_with_itself": 1, "bond_lengths_ang": {"C": [1.76, 1.77, 1.78], "surface O": [2.16]}, "height_over_the_clean_face's_outermost_heavy_atom_ang": 1.4, "binding_energy_eV": {"r²SCAN": 860.19, "HSE06": 860.19, "PBEsol": 860.12}, "shifts": [{"from": "free Ni(CO)4's Ni bonded to 4 C", "eV": {"r²SCAN": -1.63, "HSE06": -1.63, "PBEsol": -1.65}, "initial-state_part_in_r²SCAN_eV": -1.16, "final-state_part_in_r²SCAN_eV": -0.47}], "in_r²SCAN": {"bader_charge_without_and_with_the_hole_e": [0.57, 0.68], "species'_gain_of_bader_electrons_with_the_hole": 0.08, "correction_for_the_hole's_images_already_included_eV": 2.25}}, {"line": "O 1s", "atom": "O2", "which_is": "O in C3NiO3, bonded to C", "atoms_like_it_with_itself": 3, "bond_lengths_ang": {"C": [1.15]}, "height_over_the_clean_face's_outermost_heavy_atom_ang": 1.0, "binding_energy_eV": {"r²SCAN": 539.21, "HSE06": 539.24, "PBEsol": 539.22}, "shifts": [{"from": "the substrate's own line", "eV": {"r²SCAN": 1.24, "HSE06": 1.29, "PBEsol": 1.28}, "initial-state_part_in_r²SCAN_eV": 1.63, "final-state_part_in_r²SCAN_eV": -0.39}, {"from": "free Ni(CO)4's O bonded to C", "eV": {"r²SCAN": -1.08, "HSE06": -1.06, "PBEsol": -1.09}, "initial-state_part_in_r²SCAN_eV": -0.34, "final-state_part_in_r²SCAN_eV": -0.74}], "in_r²SCAN": {"bader_charge_without_and_with_the_hole_e": [-1.18, -0.69], "species'_gain_of_bader_electrons_with_the_hole": 0.09, "range_of_the_like_atoms'_initial-state_shifts_from_this_one_eV": [-0.04, 0.13], "correction_for_the_hole's_images_already_included_eV": 2.22}}, {"line": "C 1s", "atom": "C3", "which_is": "C in C3NiO3, bonded to O and Ni", "atoms_like_it_with_itself": 3, "bond_lengths_ang": {"O": [1.15], "Ni": [1.77]}, "height_over_the_clean_face's_outermost_heavy_atom_ang": 1.0, "doubt": "Its energy was slow to settle, probably as electrons drifted into a level that the hole pulls down. So every functional's value may include some or all of that transfer, and a measured line may be split, or lie higher. ", "binding_energy_eV": {"r²SCAN": 292.9, "HSE06": 293.31, "PBEsol": 292.87}, "shifts": [{"from": "free Ni(CO)4's C bonded to O and Ni", "eV": {"r²SCAN": -1.12, "HSE06": -1.07, "PBEsol": -1.14}, "initial-state_part_in_r²SCAN_eV": -0.36, "final-state_part_in_r²SCAN_eV": -0.76}], "in_r²SCAN": {"bader_charge_without_and_with_the_hole_e": [0.97, 0.47], "species'_gain_of_bader_electrons_with_the_hole": 0.1, "range_of_the_like_atoms'_initial-state_shifts_from_this_one_eV": [-0.09, 0.11], "correction_for_the_hole's_images_already_included_eV": 2.23}}, {"line": "O 1s", "atom": "O4", "which_is": "surface O bonded to H and Si, and to Ni of the species", "atoms_like_it_with_itself": 1, "bond_lengths_ang": {"H": [0.97], "Si": [1.65], "species Ni": [2.16]}, "hydrogen_bonds": ["donated to O, 2.18 Å from the H"], "height_over_the_clean_face's_outermost_heavy_atom_ang": -0.3, "binding_energy_eV": {"r²SCAN": 538.82, "HSE06": 538.73, "PBEsol": 538.76}, "shifts": [{"from": "the substrate's own line", "eV": {"r²SCAN": 0.85, "HSE06": 0.78, "PBEsol": 0.82}, "initial-state_part_in_r²SCAN_eV": 0.74, "final-state_part_in_r²SCAN_eV": 0.11}], "in_r²SCAN": {"bader_charge_without_and_with_the_hole_e": [-1.47, -0.9], "correction_for_the_hole's_images_already_included_eV": 2.05}}], "agreement_of_the_functionals": {"shifts_whose_sign_they_agree_on": 5, "shifts_whose_sign_they_disagree_on": 0, "their_mean_span": "0.05 eV, or 4% of the shifts' mean size"}, "clean_face's_top_atoms'_binding_energies_in_r²SCAN_eV": ["O bonded to H and Si, 0.3 Å deep: 538.52", "O bonded to 2 Si, 1.3 Å deep: 538.13", "O bonded to 2 Si, 1.9 Å deep: 538.04", "O bonded to 2 Si, 2.9 Å deep: 537.98"], "structure": {"about": "In Å, with z along the outward normal. The atoms with lines are numbered, and the rest of the species and the slab's nearest atoms follow.", "cell_ang": [[12.857, 0.0, 0.0], [-2.052, 12.692, 0.0], [0.0, 0.0, 22.0]], "atoms": ["Ni1 0.00 0.00 0.00", "O2 -1.66 -2.35 -0.44", "C3 -0.94 -1.45 -0.37", "O4 1.25 0.50 -1.68", "C -1.05 1.40 0.18", "O -1.80 2.25 0.38", "C 1.14 -0.25 1.34", "O 1.77 -0.43 2.28", "H 2.18 0.63 -1.44", "Si 0.98 -0.06 -3.21", "H -2.48 3.44 -1.00", "H -3.96 -2.62 -0.87", "O 1.80 -1.42 -3.39", "O 1.50 1.06 -4.26", "O -0.58 -0.38 -3.42", "O -2.71 3.94 -1.80", "O 4.35 0.88 -1.42", "O -1.94 -3.88 -3.17", "O -4.68 -2.19 -1.34", "O -3.10 -0.54 -2.73", "O 3.46 2.50 -3.18", "O -0.97 -5.51 -1.41", "Si 2.28 2.48 -4.28", "Si -0.63 -4.76 -2.81", "O 0.64 -3.76 -2.72", "O -1.93 1.80 -3.24", "H 1.60 3.93 -0.80", "H 4.77 0.04 -1.20"]}, "run_times": ["the ground state of a slab in VASP, in PBEsol and then r²SCAN and then HSE06, with its answer to a field (119 atoms): 1,376 s on 16 vCPUs (AMD EPYC).", "a core hole of a slab in VASP, in PBEsol and then r²SCAN and then HSE06, 4 runs (119 atoms): 744 to 1,009 s each on 16 vCPUs (AMD EPYC, Intel Xeon)."]}